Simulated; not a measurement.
{"step": "Rh(C2H4)2(Cp)* → Rh(C2H4)(Cp)* + C2H4*", "covered_by": "O*, 14 in the cell, or 7.9 a nm²", "abbreviations": {"Cp": "cyclopentadienyl, C5H5"}, "face": "Rh(211)", "about": "Part of a network of reactions for the thermal atomic layer deposition of Rh on itself. The slab was cut from the crystal at rev-vdW-DF2's lattice (a = 3.811 Å), and is 8.4 Å thick, with its lowest 50% of atoms held. It has (111) terraces three atoms wide, between (100) steps. In rev-vdW-DF2's tests of this slab with Cl, CO and an adatom, a finer k-mesh than the energies' moved an energy of adsorption by up to 0.02 eV (1.3%), a wider cell (where the site was the same) by 0.006 eV (0.4%), and more held layers by 0.03 eV (1.7%), where the percentages are of those energies' mean size. The clean slab has no moment in rev-vdW-DF2, but r²SCAN+rVV10 has a magnetic state that is 2 meV an atom lower, which isn't used.", "method": "Plane-wave PAW DFT in our DFT code. rev-vdW-DF2 made the structures and vibrations, from starts that learned potentials proposed, and r²SCAN+rVV10, optB88-vdW and RPBE are single points on those structures. optB88-vdW is close kin to rev-vdW-DF2, so their agreement shows little. RPBE has no dispersion, so it binds large fragments too weakly, to the slab and to each other. A star marks what is adsorbed. Energies are electronic, with no zero-point energy unless they say so. PET-MAD ran with D3 dispersion. The slab is Rh120, with its lowest 60 atoms held, in a cell of 1.78 nm² by 25 Å, with a dipole correction. Its k-mesh is 2×2 shifted for structures and 2×2 shifted for energies, which are extrapolated from a Gaussian smearing of 0.2 eV. Each energy had a search for lower electronic states. rev-vdW-DF2's also tested for a magnet, and the other methods have spin only where it found one. In a bond or a structure the slab's atoms are marked (s) and the layer's (l), and z is from the slab's highest atom under the layer alone. Atoms count as bonded within 1.22 times the sum of their covalent radii plus 0.1 Å, and hollows of different stacking aren't told apart. Wavenumbers are with the slab held still, so by the reduced mass the stretch of a bond to one of its atoms is too low, by up to about half where that atom is much the lighter. The layer is held still too, so the stretch of a heavy atom's bond to one of its light atoms can be several times too low. The layer's copies are spectators, and whatever the equation names is added to them. Every structure has that same count, which stay whole on the slab but are arranged anew, and its energy is taken against the layer alone, as its own search arranged it, which needn't be the lowest way. What is added can squeeze the spectators into the rest of a small cell, which can cost more than on a wide face at this coverage. Only a metal atom that is added, bare or in a complex, may bond to spectators, and not if one of its ligands is their like. Any other bond to one counts as another species, and so as another step. Whether such a layer would form, or last at a process's temperature, isn't tested here. Each reactant and product is at its lowest found, in a cell of its own with the whole layer. But Rh(C2H4)2(Cp)* was sought by landing the free molecule, so a lower form may lie behind a barrier. A path may pass through such a form, and the values still count from the given one.", "the_layer_alone_in_rev-vdW-DF2": {"copies_by_their_bonds": {"O to 3 Rh": 13, "O to 2 Rh": 1}}, "search": "The learned potential PET-MAD began 32 scans, tried tops in 64 further arrangements of the spectators, and refined the lowest. DFT tried 4 of its lowest paths, and a lower one may exist. Moves between sites, of the spectators too, are taken to be faster than the step.", "known_errors": ["Against 15 barriers of small molecules on Ru, Rh, Ir and NiAl, derived from measurements (three are those of functionals that match molecular beams, one of them RPBE), the mean absolute error was 0.41 eV (46% of the mean size) in rev-vdW-DF2, 0.50 (55%) in r²SCAN+rVV10, 0.35 (39%) in optB88-vdW and 0.16 (18%) in RPBE. On average rev-vdW-DF2 put the 7 from the gas 0.56 eV (77%) too low, the 5 splittings on the surface 0.29 eV (31%) too low and the 3 recombinations 0.28 eV (22%) too high. In rev-vdW-DF2, 29 differences between them of over 0.2 eV (0.87 on average) were 58% off, and 86% had the right sign. So rev-vdW-DF2 missed our pass mark (0.2 eV and 25%, with differences under 50% off and 85% right in sign). RPBE met it. Trends between faces are barely tested. No measured case had a halogen, a precursor or a large ligand, or was on Mo or a silicide.", "In all 26 whole reactions that were checked against tabulated enthalpies (of metal halides, carbonyls and RuO₄), all four methods put the way from the gaseous precursor to the film too far uphill, by a mean 1.6 to 1.9 eV a molecule (47% to 57% of the mean size). Their spread doesn't show this error, and how it's shared among the steps is unknown.", "That check is of clean faces. Among spectators only two values were checked, water's binding among O on Ru and CO's barrier to burning among O on Rh (with 0.44 of a layer, against the measured 0.5), and the mean absolute error was 0.18 eV (20% of the mean size) in rev-vdW-DF2, 0.33 (37%) in r²SCAN+rVV10, 0.18 (21%) in optB88-vdW and 0.27 (30%) in RPBE. These are too few for a pass.", "A lower arrangement may exist. A fragment that is no step's reactant has seldom had such a start.", "Of 161 random states and tops on covered faces, a search twice as long from another seed found one lower by over 0.1 eV for 29 (18%), by 1.12 eV at most, and only a higher one for 25. It found one for 1 of the 2 that had none.", "In 14 random cases with no spin in the narrower cells, VASP's r²SCAN+rVV10 gave the saddles' heights over their two ends within 0.008 eV of this program's on average (1.0% of their mean size), and 0.04 eV at worst."], "outcome": "On the lowest proposed path DFT found no saddle, and its start relaxed straight to the products. The top is no stationary point: DFT relaxed it with its reacting coordinates held where PET-MAD's path was highest, and with springs on any other bond within the adsorbate that was about to part.", "entrance": "PET-MAD pressed the molecule through the layer onto the slab and lifted it off in several ways, and DFT relaxed only the highest point of the lowest one or two, with the height of its centre held and springs that keep its bonds from stretching far, which can raise it. A point whose layer then moved by over 0.8 Å is passed over, so the easiest way in may be lower. It lay 3.6 Å from the slab, and at -0.51 eV against the free molecule in rev-vdW-DF2. So no clear barrier over the gas was seen, but the potential may hide one further in. The layer moved by up to 0.3 Å in that relaxation, so a point further in may lie higher.", "in_rev-vdW-DF2": {"apart": {"Rh(C2H4)2(Cp)*": "Rh to 5 Rh; C to 1 Rh (×5)"}, "along_the_path": {"top": {"eV_against_the_top_on_the_structures_mesh": 0.0, "parting_Rh1–C11_Å": 2.33, "bonded": "Rh to 5 Rh; C to 1 Rh (×6)"}, "after": {"eV_against_the_top_on_the_structures_mesh": -0.3, "parting_Rh1–C11_Å": 3.02, "bonded": "Rh to 5 Rh; C to 1 Rh (×6)"}}, "at_the_top": {"bonds_to_the_slab_Å": {"Rh1–Rh(s)": [2.61, 2.68, 2.69, 2.81, 2.82], "C8–Rh(s)": [2.11], "C11–Rh(s)": [2.42], "C16–Rh(s)": [2.13], "C18–Rh(s)": [2.21], "C20–Rh(s)": [2.21], "C22–Rh(s)": [2.19]}, "own_bonds_Å": {"Rh1–C2": 2.24, "Rh1–C5": 2.19, "C2–C5": 1.4, "Rh1–C11": 2.33, "C8–C11": 1.44, "Rh1–C14": 2.2, "C14–C16": 1.5, "C16–C18": 1.48, "C18–C20": 1.46, "C14–C22": 1.5, "C20–C22": 1.43}, "bader_charge_e": 0.13, "bader_charges_e": {"Rh1": 0.28, "C2": -0.11, "C5": -0.09, "C8": -0.11, "C11": -0.13, "C14": -0.08, "C16": -0.1, "C18": -0.09, "C20": -0.09, "C22": -0.08}, "work_function_eV": {"the_layer_alone": 5.82, "with_it": 5.0}, "wavenumbers_cm-1": "151i 81 109 113 133 140 150 175 180 211 226 246 305 306 311 350 377 404 441 541 578 607 667 734 750 766 815 831 840 853 861 894 911 923 934 941 947 962 964 976 994 1026 1044 1130 1170 1196 1204 1228 1231 1252 1325 1331 1393 1415 1439 1485 2898 2993 3003 3012 3017 3045 3060 3069 3082 3091 3095 3101 3115", "to_the_nearest_spectators_Å": ["H3–O(l) 2.17", "H7–O(l) 2.24", "H17–O(l) 2.36"], "structure_Å": "Rh1 0.00 0.00 0.68; C2 -0.03 -1.88 1.90; H3 0.21 -2.75 1.29; H4 -0.94 -1.95 2.50; C5 1.03 -1.06 2.30; H6 0.96 -0.48 3.23; H7 2.04 -1.29 1.97; C8 -3.03 0.53 1.85; H9 -3.78 1.32 1.98; H10 -3.40 -0.48 2.11; C11 -1.65 0.82 2.11; H12 -1.16 0.16 2.83; H13 -1.40 1.87 2.25; C14 1.17 1.62 1.60; H15 0.71 1.49 2.60; C16 0.93 3.02 1.12; H17 -0.07 3.45 1.24; C18 2.08 3.84 1.54; H19 1.94 4.79 2.07; C20 3.16 2.91 1.88; H21 4.06 3.21 2.42; C22 2.67 1.57 1.76; H23 3.17 0.73 2.23; Rh(s) -0.40 1.20 -1.69; Rh(s) 0.16 -1.42 -1.73; Rh(s) 1.95 0.33 -1.03; Rh(s) -2.46 0.64 -0.17; Rh(s) -1.88 -1.89 -0.23; Rh(s) 1.38 2.98 -0.96; Rh(s) 3.25 4.67 -0.14; Rh(s) 3.68 2.10 -0.11; O(l) 1.61 -3.76 -0.02; O(l) 3.79 -1.89 0.71; O(l) -1.87 4.52 0.15"}}, "notes": ["On the clean face's lowest proposed path DFT found no saddle, as it only falls towards the products, so there is no top to compare.", "Where a top lies below the reactants or the products, the barrier is only the rise to the higher of those.", "In RPBE the reactant lies above the free molecule at this structure, so barriers and rates from that state mean little there."], "doubts": ["Some of these results are doubtful; see the notes after them."], "notes_on_the_results": {"doubts": ["Rh(C2H4)2(Cp)* has a ring that lies on the surface, and holds its Rh by only one carbon, so it's well on the way to splitting.", "In rev-vdW-DF2 2 of 4 starts of Rh(C2H4)2(Cp)* didn't stay as they were. The lowest of those became Rh(C2H4)(Cp)* + C2H4*, 0.45 eV below the given state, which may be short-lived.", "Rh(C2H4)2(Cp)* on the clean face has a ring that lies on the slab, and holds its Rh by only one carbon, so it's well on the way to splitting.", "In rev-vdW-DF2 3 of 4 starts of Rh(C2H4)2(Cp)* on the clean face didn't stay as they were. The lowest of those became Rh(C2H4)* + (Cp)* + C2H4*, 1.59 eV below the given state, which may be short-lived."]}, "run_times": ["a search for a fragment's layers with the learned potential PET-MAD (160 atoms): 5,590 s on 16 vCPUs (Intel Xeon).", "anneals by molecular dynamics, and relaxations with a learned potential, and not DFT (134 atoms): 45 s on one shared H100.", "relaxations with a learned potential, and not DFT (134 atoms): 1 s on one shared H100.", "rev-vdW-DF2 relaxation of a slab in our DFT code, 5 runs (134 atoms): 206 to 1,100 s each on 16 vCPUs (AMD EPYC, Intel Xeon).", "rev-vdW-DF2 single point on a slab in our DFT code, with a search for lower electronic states, 4 runs (134 to 157 atoms): 62 to 1,194 s each on 16 vCPUs (AMD EPYC, Intel Xeon).", "a search for a fragment's poses with the learned potential PET-MAD (143 atoms): 2,230 s on 16 vCPUs (AMD EPYC).", "a search for a step's saddles with the learned potential PET-MAD, 2 runs (143 to 157 atoms): 1,443 to 4,126 s each on 16 vCPUs (AMD EPYC, Intel Xeon).", "a search for a fragment's poses among spectators with the learned potential PET-MAD (157 atoms): 2,822 s on 16 vCPUs (AMD EPYC).", "rev-vdW-DF2 search for a saddle and its ends in our DFT code, with the learned potential PET-MAD choosing the steps (157 atoms): 4,214 s on 16 vCPUs (Intel Xeon).", "r²SCAN+rVV10 single point on a slab in our DFT code, with a search for lower electronic states, 2 runs (134 to 157 atoms): 483 to 736 s each on 16 vCPUs (Intel Xeon).", "optB88-vdW single point on a slab in our DFT code, with a search for lower electronic states, 2 runs (134 to 157 atoms): 95 to 270 s each on 16 vCPUs (AMD EPYC, Intel Xeon).", "RPBE single point on a slab in our DFT code, with a search for lower electronic states, 2 runs (134 to 157 atoms): 74 to 96 s each on 16 vCPUs (AMD EPYC).", "rev-vdW-DF2 force constants of an adsorbate by finite differences in our DFT code, 4 runs (157 atoms): 1,657 to 2,038 s each on 16 vCPUs (AMD EPYC)."]}